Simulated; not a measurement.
{"formula": "Ba2CrSbO6", "space_group": "Fm-3m", "property": "lattice thermal conductivity", "of": {"temperature_K": 600}, "method": {"name": "the phonons' Boltzmann equation with three-phonon, four-phonon and isotope scattering but none by spins, and wave-like tunnelling between branches, on forces from r²SCAN+U", "program": "The DFT code, phono3py 4.13 and FourPhonon 1.3, with our own scripts for the force constants", "known_error": "In our test of r²SCAN near 300 K on 44 crystals that are bonded in three dimensions, it lay typically 13% above single crystals' measured values and 50% above polycrystals', and one in ten was off by a factor of 2. None of those was a metal or a magnet, or held hydrogen."}, "notes": ["The crystal is taken as perfectly ordered, and any mixing of its elements on one kind of site, as in a solid solution, would usually lower the conductivity, and greatly if their masses differ widely.", "The conductivity is a mean over directions, for the perfect lattice as it is at 0 K, whether or not that survives to this temperature.", "The force constants were fitted to the forces in 26 randomly displaced supercells, with Born charges found by perturbation theory with PBEsol+U, on the crystal as relaxed in that, with a U of 2.8 eV on Cr.", "The strongest bonds set the cubic forces' share, which says little of a loosely held atom.", "The carriers' medians are weighted by the heat that each mode carries, and that of the free path needn't be the product of the other two. These medians follow whichever modes still carry the heat, so more scattering can raise them.", "Branches are counted from the lowest at each wavevector.", "The phonons' mesh has 729 wavevectors, and a listed mode's share of the heat is that of all its equivalent wavevectors together. The modes nearest Γ also stand for the longer waves that the mesh misses, so their shares, and those of the lowest frequencies, depend on the mesh.", "Tunnelling between branches is in the conductivity, and is left out of the shares of the heat and of the medians.", "The heat capacity and the diffusivity too are the vibrations' alone.", "Wavevectors q are in the reciprocal axes of the conventional cell.", "The values leave out spin–orbit coupling.", "The remaining notes are on the crystal's structure and ground state.", "In our tests on oxides, the gap in r²SCAN with a U missed measured ones by 0.5 eV on average, and was about as often too wide as too narrow.", "r²SCAN+U can choose the wrong magnetic order, or give one to a crystal that really has none."], "structure": {"cell": {"a": 8.066}, "sites": [["Ba", "8c", 0.25, 0.25, 0.25], ["Cr", "4a", 0, 0, 0], ["Sb", "4b", 0.5, 0.5, 0.5], ["O", "24e", 0.2523, 0, 0]], "relaxed_in": "r²SCAN+U (U = 1 eV on Cr)", "starting_structure": "a calculated one from the Alexandria database"}, "values": {"conductivity_W_per_m_K": 4.6, "isotopically_pure_conductivity_W_per_m_K": 4.6, "conductivity_in_100_nm_grains_W_per_m_K": 3.4, "frequency_below_which_heat_is_carried_in_100_nm_grains_cm-1": {"50%": 93, "90%": 267}, "percent_of_heat_by_the_lowest_three_branches_in_100_nm_grains": 65, "lattice_thermal_diffusivity_mm2_per_s": 1.5, "isochoric_heat_capacity_MJ_per_m3_K": 2.98, "heat_carriers": {"median_free_path_nm": 30, "median_speed_km_per_s": 3.4, "median_lifetime_ps": 6.3, "percent_of_heat_capacity_that_carries_half_the_heat": 0.59}, "frequency_below_which_heat_is_carried_cm-1": {"50%": 74, "90%": 226}, "percent_of_heat_by_frequency_cm-1": {"0 to 50": 17, "50 to 100": 53, "100 to 150": 8, "150 to 200": 9, "200 to 250": 4, "250 to 300": 3, "300 to 350": 2, "over 350": 4}, "percent_of_heat_by_branch": {"1": 19, "2": 24, "3": 30, "4": 1, "5": 0, "6": 2, "7 to 30": 22}, "modes_that_carry_the_most_heat": [{"branch": 3, "at": "q = (1/9, 1/9, 1/9)", "equivalent_wavevectors": 8, "frequency_cm-1": 53, "speed_km_per_s": 6.4, "lifetime_ps": 21, "percent_of_heat": 13.1}, {"branch": 3, "at": "q = (1/3, 1/9, 1/9)", "equivalent_wavevectors": 24, "frequency_cm-1": 93, "speed_km_per_s": 5.1, "lifetime_ps": 6.3, "percent_of_heat": 5.2}, {"branch": 2, "at": "q = (2/9, 2/9, 0)", "equivalent_wavevectors": 12, "frequency_cm-1": 51, "speed_km_per_s": 3.6, "lifetime_ps": 19, "percent_of_heat": 4.3}, {"branch": 2, "at": "q = (2/9, 0, 0)", "equivalent_wavevectors": 6, "frequency_cm-1": 37, "speed_km_per_s": 3.9, "lifetime_ps": 27, "percent_of_heat": 4.2}, {"branch": 1, "at": "q = (2/9, 0, 0)", "equivalent_wavevectors": 6, "frequency_cm-1": 37, "speed_km_per_s": 3.9, "lifetime_ps": 27, "percent_of_heat": 4.2}, {"branch": 2, "at": "q = (1/3, 1/9, 1/9)", "equivalent_wavevectors": 24, "frequency_cm-1": 58, "speed_km_per_s": 3.4, "lifetime_ps": 11, "percent_of_heat": 4.0}, {"branch": 3, "at": "q = (2/9, 2/9, 0)", "equivalent_wavevectors": 12, "frequency_cm-1": 82, "speed_km_per_s": 5.6, "lifetime_ps": 7.2, "percent_of_heat": 4.0}, {"branch": 1, "at": "q = (1/9, 1/9, 1/9)", "equivalent_wavevectors": 8, "frequency_cm-1": 31, "speed_km_per_s": 3.7, "lifetime_ps": 17, "percent_of_heat": 3.6}], "heat_capacity_weighted_anharmonic_linewidth_percent_of_frequency": 3.7, "cubic_forces_at_classical_thermal_displacements_percent_of_harmonic": 24, "four_phonon_percent_of_heat_carrying_phonons_scattering": 10, "tunnelling_percent_of_conductivity": 9}, "ground_state": {"method": "r²SCAN+U", "program": "dft", "energy_above_hull_meV_per_atom": 0, "magnetic_order": "antiferromagnetic"}, "notes_on_the_results": {"notes": ["The forces are those of the antiferromagnetic state that was calculated, at 0 K. Its spins then have less symmetry than the crystal, so the fit averages the force constants over their domains, and misses the harmonic forces by 1.0%. Heat that the spins carry is left out, and so is their scattering of phonons. That scattering would lower the lattice's part, above all where the spins are disordered. In our test at 300 K, MnF₂, MnO and MnTe, and NiO and Fe₂O₃ with a U, came out at 0.7 to 1.4 times their measured conductivities, but Cr₂O₃ at 3.4 times.", "The conductivity would be 11% higher without four-phonon scattering, and unchanged in the relaxation-time approximation.", "Our own correction for the longest sound waves, which phono3py's mesh samples poorly, gives 15% of the conductivity.", "The grains' walls are taken to scatter every phonon. The conductivity in grains includes 0.44 W/(m K) of tunnelling, which was calculated again with the walls' scattering added to the modes' widths.", "Tunnelling isn't calculated again for the mean values without four-phonon scattering and with one isotope of each element, but is held at 0.44 W/(m K).", "By the fitted force constants, the lowest optical mode at Γ is 133 cm⁻¹, with 100% of its kinetic energy on Ba; and the lowest mode of the waves that double the cell, at L, is 100 cm⁻¹, moving the atoms mostly across the wavevector, with 78% of its kinetic energy on Ba and 15% on Sb. A mode can be low because its atoms are heavy, so these shares needn't show which atom is held most loosely.", "A separate calculation of its harmonic spectrum, by frozen waves, found no imaginary mode at its own wavevectors."]}, "run_times": {"this_property": ["Drawing of randomly displaced supercells: 1 s on 4 vCPUs (AMD EPYC).", "r²SCAN+U single point, 30 runs (spin-polarised): from 21 s (60 atoms, 2×2×2 k-mesh) to 94 s (100 atoms, 12 k-points) on 16 vCPUs (AMD EPYC), summing to 22 min.", "PBEsol+U single point, 2 runs (20 atoms, spin-polarised): 9 s (36 k-points) and 23 s (150 k-points) on 4 vCPUs (AMD EPYC).", "PBEsol+U relaxation (20 atoms, 36 k-points, spin-polarised, 5 steps): 20 s on 4 vCPUs (AMD EPYC).", "PBEsol+U single point with band energies (20 atoms, 150 k-points, bands at 44 k-points, spin-polarised): 13 s on 16 vCPUs (AMD EPYC).", "PBEsol+U single point with band energies (20 atoms, 150 k-points, bands at 3 k-points, spin-polarised): 23 s on 4 vCPUs (AMD EPYC).", "PBEsol+U DFPT permittivity and Born charges with their ground state (20 atoms, 96 k-points, further k-points of its own for the field's response, spin-polarised): 37 s on 16 vCPUs (AMD EPYC).", "phono3py and FourPhonon, phonon Boltzmann transport with three-phonon scattering and randomly sampled four-phonon processes, after a fit of force constants to given forces (10 atoms, 729 three-phonon q-points): 56 s on 16 vCPUs (AMD EPYC).", "Together these used 6.6 vCPU-hours."]}}